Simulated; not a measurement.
{"formula": "Tl3Pr2NdTe6", "space_group": "C2/m", "property": "refractive index and optical absorption", "method": {"name": "r²SCAN+rVV10 by independent particles, moved to HSE06's gap, without excitons, local fields, phonons or spin–orbit coupling", "program": "our DFT code", "known_error": "We have no test with 4f electrons held in the core, and in our tests on 54 other crystals with direct gaps over 1.2 eV, it missed the refractive index measured below the gap by 3% on average."}, "notes": ["The onsets share the error of HSE06's gap. In our tests on six semiconductors with 4f electrons in the core, HSE06's gap was narrower than the measured one, mostly an edge of absorption, by 0.35 eV on average and by up to 0.6.", "Coordinates of k are in the reciprocal axes of the conventional cell.", "The remaining notes are on the crystal's structure and ground state.", "Pr and Nd are calculated as trivalent, with their 4f electrons held in the core, so those moments and levels are left out. Their PAW files are pslibrary's, regenerated with an added f projector that was set by agreement with VASP.", "Without spin–orbit coupling, a narrow gap in r²SCAN+rVV10 of a compound of Sb, Te, Hg or Tl can be too wide as well as too narrow.", "With spin–orbit coupling a gap in r²SCAN+rVV10 is usually too narrow, so it needn't be nearer the real one than the gap without.", "The ground state's values with spin–orbit coupling are our DFT code's without it, plus the changes that VASP finds in r²SCAN, since our DFT code can't add it with our PAW files that hold 4f electrons in the core."], "caution": "Some of these results are doubtful; see the notes after them.", "values": {"refractive_index_at_long_wavelengths": 2.99, "electronic_permittivity": 8.96, "refractive_index_at_589_nm": 3.55, "birefringence_at_long_wavelengths": 0.008, "birefringence_at_589_nm": 0.007, "abbe_number": null, "onset_of_direct_absorption_at_1_per_μm_eV": 2.18, "onset_above_band_gap_eV": 1.23, "onset_of_direct_absorption_at_10_per_μm_eV": 2.74, "direct_absorption_at_589_nm_per_μm": 0.11, "efficiency_of_an_ideal_solar_cell_0.5_μm_thick_by_direct_absorption_percent": 6.4}, "structure": {"cell": {"a": 7.881, "b": 13.651, "c": 8.49, "beta": 108.02}, "sites": [["Tl", "2a", 0, 0, 0], ["Tl", "4g", 0, 0.3328, 0], ["Pr", "4h", 0, 0.1666, 0.5], ["Nd", "2d", 0, 0.5, 0.5], ["Te", "4i", 0.2436, 0, 0.7251], ["Te", "8j", 0.2406, 0.3342, 0.7245]], "relaxed_in": "r²SCAN+rVV10", "starting_structure": "a calculated one from the Alexandria database"}, "ground_state": {"method": "r²SCAN+rVV10", "program": "our DFT code", "energy_above_hull_meV_per_atom": 0, "magnetic_order_without_4f_moments": "none"}, "notes_on_the_results": {"notes": ["Every transition is moved up by 0.31 eV, which makes the least direct gap 1.81 eV, as in HSE06. The band gap in HSE06 is 0.94 eV, and without phonons nothing is absorbed between the two.", "The transition across r²SCAN+rVV10's least direct gap, at the zone-boundary point k = (0, 0, 0.5), is weak: its Kane energy 2|p|²/m is 0.04 eV, as a mean over polarisations. That is summed over the 2 transitions within about 0.03 eV of the lowest. The first transition at that point whose mean Kane energy is 1 eV or more lies 0.98 eV higher.", "Direct absorption that is under 1 per μm, but can still matter in a thick piece, begins at the least direct gap of 1.81 eV.", "The polarisations' onsets lie close together: their spread, from where one reaches 1 per μm to where all do, is 0.05 eV.", "Up to 9 eV, the mean ε₂, smoothed by 0.1 eV, has peaks of 13 at 3.0 eV and 19 at 4.5 eV.", "Light of 589 nm lies above the direct gap, so the index there is the real part of a complex one, which we haven't tested and which can change fast with the wavelength. The mean index rises by 0.5588 from 656 to 486 nm, for an Abbe number of 4.6, which doesn't count, since the crystal absorbs at or near those wavelengths.", "Sunlight (AM1.5G) offers 51.2 mA/cm² above the band gap of 0.94 eV, of which a film 500 nm thick on a mirror, with no reflection at its front, absorbs 11.3 by direct transitions. With only the radiative loss of a perfect absorber with that gap, a film's efficiency would be 6.4%. With so indirect a gap a real film also absorbs with a phonon's help, as silicon does, and could be far more efficient.", "If p, d or f levels of Tl and Te form a band edge, spin–orbit coupling mixes them, which can brighten a weak or forbidden transition, though not one that parity forbids. The 4f electrons of Pr and Nd are held in the core, so every transition from or to them is missing, and the real crystal can absorb light below these onsets.", "Spin–orbit coupling, which is left out, narrows the least direct gap by an estimated 0.17 eV, and may move the onsets by as much. The absorption at 589 nm could then be much stronger.", "The remaining notes are on the crystal's structure and ground state.", "The ground state's band edges weren't searched for again with spin–orbit coupling, so its gap with that may be too wide."]}, "run_times": {"this_property": ["Our DFT code, HSE06 single point with band energies (12 atoms, 36 k-points, bands at 5 k-points): 2.9 min on 32 vCPUs (Intel Xeon).", "Our DFT code, r²SCAN+rVV10 single point with independent-particle optics (12 atoms, 100 k-points, 173 bands, k·p interpolation between the k-points): 1.9 min on 16 vCPUs (Intel Xeon).", "Our DFT code, r²SCAN+rVV10 single point with independent-particle optics (12 atoms, 100 k-points, 1 k-point for the optics, 36 empty bands): 33 s on 16 vCPUs (Intel Xeon).", "Together these used 2.2 vCPU-hours."]}}